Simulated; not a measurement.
{"formula": "CsRb2PaCl8", "space_group": "P2/m", "property": "orbital make-up of the electronic states", "method": {"name": "r²SCAN+rVV10, with Löwdin's projections of the states", "program": "our DFT code", "known_error": "In our tests on 61 crystals, our DFT code and VASP agreed within 0.05 eV on a centre and 1 point on a share nine times in ten, but another choice of orbitals often changes a share by 10 to 60% of itself, and typically moves a centre by 0.1 eV, or by 0.3 for an early metal's d and 0.7 for a metal's p."}, "notes": ["Our DFT code projects the states on free atoms' orbitals, made orthogonal by Löwdin's method, and our own script averages over energy, so counts and shares are approximate.", "A shell's centre is the mean energy of the middle 80% of its filled states, over all its element's atoms, and its marks are the means around their 10% and 90% points. Its count includes its share of the bonds, so a formally empty shell has one too.", "Energies are from the valence-band top, and states are counted down to −12 eV, or −17 for Cs 5p, Rb 4p, Pa 6d and Cl 3p. A shell may have gaps between its marks, so its centre is a mean and needn't be a level. Weight in a distant band can pull a mark far out, and the centre too.", "In reality the 5f states of Pa are much changed by spin–orbit coupling and by correlation, which are left out, so their figures are only a rough guide.", "The shares of the highest filled and the lowest empty state are means over any states that are degenerate with them. Those within 0.3 eV can differ, since a flatter band nearby can outweigh that state.", "The rest of the states lies in shells that aren't named, such as most elements' outer s, or in no orbital, as between the atoms. Most metals' empty p shells aren't projected on, so their neighbours' counts and shares take in part of that weight.", "The empty d shell of Cs isn't projected on, so the other atoms' shares take in part of that weight.", "The d shell of Pa is wide enough to take in part of the neighbours' states, so its weight in the filled states can be too high.", "These states are calculated without spin–orbit coupling, which would split Cs 5p and Rb 4p.", "The remaining notes are on the crystal's structure and ground state.", "Few compounds of Pa have been made, so a missing competing phase is likelier than usual.", "Where empty 5f levels set the gap, that in r²SCAN+rVV10 can be far narrower than a hybrid functional's, and we haven't tested it against measurement.", "With spin–orbit coupling a gap in r²SCAN+rVV10 is usually too narrow, so it needn't be nearer the real one than the gap without."], "values": {"filled_shells": {"Cs 5p": {"electrons_per_atom": 6.0, "centre_eV": -6.81, "lower_mark_eV": -7.0, "upper_mark_eV": -6.6}, "Rb 4p": {"electrons_per_atom": 6.0, "centre_eV": -9.67, "lower_mark_eV": -9.8, "upper_mark_eV": -9.6}, "Pa 6d": {"electrons_per_atom": 2.5, "centre_eV": null, "lower_mark_eV": null, "upper_mark_eV": -3.8}, "Pa 5f": {"electrons_per_atom": 1.6, "centre_eV": -3.2, "lower_mark_eV": -3.6, "upper_mark_eV": -2.7}, "Cl 3p": {"electrons_per_atom": 5.4, "centre_eV": -2.73, "lower_mark_eV": -4.5, "upper_mark_eV": -0.5}}, "shares_within_0.3_eV_of_the_valence_band_top_percent": {"Cl 3p": 98, "the rest": 2}, "shares_within_0.3_eV_of_the_conduction_band_bottom_percent": {"Pa 5f": 96, "Cl 3p": 4, "the rest": 1}, "shares_of_the_highest_filled_state_percent": {"Cl 3p": 99, "the rest": 1}, "shares_of_the_lowest_empty_state_percent": {"Pa 5f": 100}}, "structure": {"cell": {"a": 5.859, "b": 10.248, "c": 7.345, "beta": 107.63}, "sites": [["Cs", "1a", 0, 0, 0], ["Rb", "2l", 0.5, 0.2292, 0.5], ["Pa", "1b", 0, 0.5, 0], ["Cl", "2m", 0.3879, 0, 0.7306], ["Cl", "2n", 0.4296, 0.5, 0.2221], ["Cl", "4o", 0.078, 0.3187, 0.7865]], "relaxed_in": "r²SCAN+rVV10", "starting_structure": "a calculated one from the Alexandria database"}, "ground_state": {"method": "r²SCAN+rVV10", "program": "our DFT code", "energy_above_hull_meV_per_atom": 95, "magnetic_order": "none"}, "notes_on_the_results": {"notes": ["Part of Pa 6d lies far down, among the s bands, which pull its lower mark down to −15.8 eV, and can pull its centre too, which comes out at −6.58 eV, so neither is given as a value.", "The highest energy at which Cs 5p holds most of the states is −6.55 eV, and the next band begins 1.65 eV above that. The highest energy at which Rb 4p holds most of the states is −9.55 eV, and the next band begins 2.55 eV above that."]}, "run_times": {"this_property": ["Our DFT code, r²SCAN+rVV10 single point with density of states (12 atoms, 72 k-points, 480-point k-mesh for the density of states): 50 s on 16 vCPUs (Intel Xeon)."]}}